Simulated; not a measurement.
{"formula": "C30H28N4", "space_group": "P-1", "property": "orbital make-up of the electronic states", "method": {"name": "r²SCAN+rVV10, with Löwdin's projections of the states", "program": "our DFT code", "known_error": "In our tests on 61 crystals, our DFT code and VASP agreed within 0.05 eV on a centre and 1 point on a share nine times in ten, but another choice of orbitals often changes a share by 10 to 60% of itself, and typically moves a centre by 0.1 eV, or by 0.3 for an early metal's d and 0.7 for a metal's p."}, "notes": ["Our DFT code projects the states on free atoms' orbitals, made orthogonal by Löwdin's method, and our own script averages over energy, so counts and shares are approximate.", "A shell's centre is the mean energy of the middle 80% of its filled states, over all its element's atoms, and its marks are the means around their 10% and 90% points. Its count includes its share of the bonds, so a formally empty shell has one too.", "What a shell has below the lowest energy that is counted, as in the 2s bands of N, O and F, is left out, so its count can be short.", "Energies are from the valence-band top, and states are counted down to −12 eV. A shell may have gaps between its marks, so its centre is a mean and needn't be a level. Weight in a distant band can pull a mark far out, and the centre too.", "The shares of the highest filled and the lowest empty state are means over any states that are degenerate with them. Those within 0.3 eV can differ, since a flatter band nearby can outweigh that state.", "The rest of the states lies in shells that aren't named, such as most elements' outer s, or in no orbital, as between the atoms.", "The remaining notes are on the crystal's structure and ground state.", "In a crystal of molecules, the gap in r²SCAN+rVV10 was typically 35 to 45% narrower than by G₀W₀ in our tests."], "values": {"filled_shells": {"C 2p": {"electrons_per_atom": 2.9, "centre_eV": -4.56, "lower_mark_eV": -9.3, "upper_mark_eV": -1.0}, "H 1s": {"electrons_per_atom": 0.7, "centre_eV": -5.21, "lower_mark_eV": -9.5, "upper_mark_eV": -1.9}, "N 2p": {"electrons_per_atom": 3.6, "centre_eV": -2.93, "lower_mark_eV": -8.4, "upper_mark_eV": -0.3}}, "shares_within_0.3_eV_of_the_valence_band_top_percent": {"C 2p": 61, "N 2p": 29, "H 1s": 5, "the rest": 5}, "shares_within_0.3_eV_of_the_conduction_band_bottom_percent": {"C 2p": 75, "N 2p": 20, "H 1s": 1, "the rest": 5}, "shares_of_the_highest_filled_state_percent": {"C 2p": 68, "N 2p": 25, "H 1s": 3, "the rest": 4}, "shares_of_the_lowest_empty_state_percent": {"C 2p": 77, "N 2p": 18, "the rest": 5}}, "structure": {"cell": {"a": 5.525, "b": 7.031, "c": 15.85, "alpha": 93.71, "beta": 98.22, "gamma": 111.69}, "sites": [["C", "2i", 0.0194, 0.0205, 0.1369], ["C", "2i", 0.0308, 0.545, 0.2293], ["C", "2i", 0.0517, 0.1587, 0.8151], ["C", "2i", 0.0832, 0.7084, 0.181], ["C", "2i", 0.1454, 0.3457, 0.0433], ["C", "2i", 0.1564, 0.4893, 0.7169], ["C", "2i", 0.1699, 0.9339, 0.9172], ["C", "2i", 0.2001, 0.6608, 0.6657], ["C", "2i", 0.2447, 0.1968, 0.7628], ["C", "2i", 0.2845, 0.1491, 0.1419], ["C", "2i", 0.2952, 0.3586, 0.7139], ["C", "2i", 0.2799, 0.7976, 0.4741], ["C", "2i", 0.3164, 0.9743, 0.42], ["C", "2i", 0.3491, 0.3141, 0.0947], ["C", "2i", 0.3935, 0.8799, 0.569], ["H", "2i", 0.0699, 0.7464, 0.6711], ["H", "2i", 0.0697, 0.6994, 0.4671], ["H", "2i", 0.1358, 0.4422, 0.2254], ["H", "2i", 0.1885, 0.4754, 0.0062], ["H", "2i", 0.226, 0.7322, 0.1384], ["H", "2i", 0.2036, 0.0648, 0.4387], ["H", "2i", 0.2397, 0.914, 0.3521], ["H", "2i", 0.279, 0.9667, 0.5916], ["H", "2i", 0.3495, 0.0939, 0.7585], ["H", "2i", 0.3786, 0.0337, 0.9257], ["H", "2i", 0.3795, 0.6988, 0.4528], ["H", "2i", 0.4374, 0.1212, 0.1839], ["H", "2i", 0.4396, 0.385, 0.6718], ["H", "2i", 0.4466, 0.5833, 0.9019], ["N", "2i", 0.1101, 0.7758, 0.9631], ["N", "2i", 0.3737, 0.709, 0.6176]], "relaxed_in": "r²SCAN+rVV10", "starting_structure": "a measured one from the Crystallography Open Database"}, "ground_state": {"method": "r²SCAN+rVV10", "program": "our DFT code", "energy_above_hull_meV_per_atom": 174, "magnetic_order": "none"}, "run_times": {"this_property": ["Our DFT code, r²SCAN+rVV10 single point with density of states (62 atoms, 60 k-points, 396-point k-mesh for the density of states): 2.2 min on 16 vCPUs (Intel Xeon)."]}}